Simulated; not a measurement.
{"formula": "La8Co2Ni", "space_group": "Cm", "property": "relaxed structure and formation energy", "method": {"name": "r²SCAN", "program": "dft", "known_error": "On alloys and other crystals with few anions or none in our tests, it missed measured formation enthalpies by 0.05 eV per atom and volumes by 1.5% on average. Its competing phases and elements may have used any of our builds. Put on one zero, their energies agreed within 0.13 meV per atom in nine of ten, but about one magnetic run in fifty ended in another state."}, "notes": ["A learned potential took the relaxation's first steps, and DFT finished it. No distortion of lower symmetry was looked for, except any that an order of spins or orbitals brings, so the crystal may be unstable against one.", "The hull is built from a list of measured and predicted phases of these elements, in the same method. Most of those were relaxed by a learned potential and then loosely by DFT, which in a few left the potential's cell as it was.", "In our tests the cohesive energies of 22 transition metals missed by 0.4 eV per atom on average, and a compound carries its elements' errors in proportion.", "The states at the Fermi level are averaged over about 0.1 eV.", "A label such as La1 counts that element's sites, in the structure's order.", "The formation energy is relative to double hcp La, ferromagnetic fcc Co (lower in r²SCAN than its usual form) and ferromagnetic fcc Ni.", "Our list of phases has no other structure of this formula, so none was compared.", "r²SCAN puts the magnetic metals Cr, Fe and Co too low in energy beside many of their compounds, so one that has been made can seem unstable, most of all where that element is among its competing phases. In our tests, the formation energies of CoSb, Co₂P, Zr₂Co, HfCo₂, FeGe, FeSi and Cr₃Si lay about 0.1 to 0.2 eV per atom above measured ones, but those of Pt's alloys with Cr or Fe (CrPt₃, FePt, FePt₃ and Fe₃Pt) lay about as far below."], "values": {"formation_energy_eV_per_atom": 0.008, "energy_above_hull_meV_per_atom": 106, "cohesive_energy_eV_per_atom": 4.13, "band_gap_eV": 0.0, "states_at_fermi_level_per_eV_per_atom": 1.0, "unenhanced_sommerfeld_coefficient_mJ_per_K2_per_mol_of_atoms": 2.36, "density_g_per_cm3": 6.5, "volume_Å3_per_atom": 29.92, "magnetic_order": "none", "dimensions_of_bonding": 3, "is_polar": true, "nearest_neighbours_Å": {"La–Co": 2.52, "La–Ni": 2.64}, "neighbours": {"La1": "2 Co at 2.87 Å (99° apart), 1 Ni at 3.25 Å and 7 La at 3.63 to 3.99 Å", "La2": "2 Co at 2.80 Å (102° apart), 9 La at 3.63 to 4.04 Å and 1 Ni at 3.72 Å", "La3": "1 Ni at 2.64 Å, 6 La at 3.46 to 3.82 Å and 1 Co at 3.51 Å", "La4": "2 Co at 2.52 and 3.14 Å, 1 Ni at 3.19 Å and 7 La at 3.33 to 4.04 Å", "La5": "2 Co at 2.63 and 3.20 Å, 1 Ni at 2.89 Å and 10 La at 3.33 to 4.20 Å", "Co": "6 La at 2.52 to 3.20 Å", "Ni": "7 La at 2.64 to 3.25 Å"}, "lowest_mixture_of_other_formulas": [{"formula": "La4Co", "space_group": "I4_1/amd", "share_of_atoms": 0.556, "formation_energy_eV_per_atom": -0.05, "structure_is_from": "Alexandria"}, {"formula": "La7Ni3", "space_group": "P6_3mc", "share_of_atoms": 0.303, "formation_energy_eV_per_atom": -0.2, "structure_is_from": "the Materials Project"}, {"formula": "LaCo", "space_group": "P6_3/mmc", "share_of_atoms": 0.141, "formation_energy_eV_per_atom": -0.07, "structure_is_from": "our own calculations"}], "energy_above_that_mixture_meV_per_atom": 106}, "structure": {"cell": {"a": 9.017, "b": 11.434, "c": 6.779, "beta": 109.63}, "sites": [["La", "2a", 0, 0, 0], ["La", "2a", 0.2625, 0, 0.5404], ["La", "4b", 0.128, 0.3192, 0.7448], ["La", "4b", 0.331, 0.3541, 0.3964], ["La", "4b", 0.4218, 0.1477, 0.1107], ["Co", "4b", 0.1341, 0.1904, 0.2779], ["Ni", "2a", 0.6376, 0, -0.0096]], "relaxed_in": "r²SCAN", "before_relaxation": {"source": "a calculated one from the Alexandria database", "space_group": "Cm", "cell": {"a": 8.961, "b": 11.614, "c": 6.723, "beta": 109.64}, "sites": [["La", "2a", 0, 0, 0], ["La", "2a", 0.263, 0, 0.5509], ["La", "4b", 0.1282, 0.3202, 0.7486], ["La", "4b", 0.3389, 0.3569, 0.4039], ["La", "4b", 0.4206, 0.1469, 0.1209], ["Co", "4b", 0.1325, 0.1879, 0.2851], ["Ni", "2a", 0.6442, 0, 0.0105]]}}, "notes_on_the_results": {"notes": ["No lower state came from starting with parallel or opposed spins. The relaxation ended with a net 0.30 μB in its cell of 11 atoms, which counts as only a trace, so the final run had no spin."]}, "run_times": {"relaxation_and_ground_state": ["The learned potential PET-OMat, first guess at the structure, which DFT may not use (11 atoms): 11 s on 4 vCPUs (Intel Xeon).", "r²SCAN single point, 2 runs (11 atoms): 33 s (144 k-points, light settings) and 50 s (36 k-points, spin-polarised) on 4 vCPUs.", "r²SCAN single point, 21 runs: from 14 s (11 atoms, 200 k-points, light settings) to 8.2 min (11 atoms, 160 k-points, spin-polarised, light settings) on 16 vCPUs, summing to 41 min.", "r²SCAN relaxation, 2 runs (11 atoms, 150 k-points, spin-polarised, 8 steps): 4.9 to 5.0 min each on 16 vCPUs.", "r²SCAN single point with band energies (11 atoms, 160 k-points, bands at 205 k-points): 1.8 min on 16 vCPUs (Intel Xeon).", "Together these used 14 vCPU-hours."]}}